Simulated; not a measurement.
{"what": "the In 3d XPS line, atom by atom", "series": ["the In 3d line in this stack, by the atom's bonds and depth, with typical atoms of the commonest and the most unlike bondings"], "stack": "Al₂O₃ on In₀.₅Ga₀.₅As(110)", "model": "The clean cell has 262 atoms and is 11.8 × 12.5 Å in the plane. It repeats 18 Å of In₀.₅Ga₀.₅As and 12 Å of amorphous Al₂O₃, with no vacuum. The cell is a periodic stack of 18 Å of In₀.₅Ga₀.₅As(110), at its own r²SCAN lattice in the plane, and 12 Å of amorphous Al₂O₃, of about 3.2 g/cm³. The alloy is ordered, with In and Ga in alternate (110) planes, and Ga in the outer ones. The channel's two faces have 8 Ga–O, 4 As–Al, 2 Ga–H and 2 As–H bonds. The film has just enough oxygen to close every shell. The learned potentials NEP89 and PET-MAD melted the film and cooled it over about 110 ps, with restraints that kept the faces' chosen bonds, the layers and a small dipole, and kept it from crystallising. It was chosen from several such quenches for a clean gap and a weak field in the channel, in r²SCAN. r²SCAN made and undid 12 defects in it, to let it settle, and relaxed its atoms and its period. A real interface has many local structures, and this is only one model. Its faces' As was allowed to bond to the film's metal but not to O, which sets a large dipole. Six As and two Ga atoms there are threefold. In HSE06 the film's bands, and probably its defects' levels with them, lie 1.5 eV lower against the channel than on a cation-terminated (001) face, and the barrier for electrons is 1.2 eV in place of 2.8. Measured barriers are nearer the latter.", "method": "XPS binding energies by ΔSCF in VASP 6.6.1, with plane waves to 420 eV and PAW potentials, in the screened hybrid HSE06, the meta-GGA r²SCAN and the GGA PBEsol, each self-consistent. A binding energy is the total energy with one core electron taken from one atom, less the ground state's, with the atoms held. The valence electrons relax about the hole. The hole is spherical and has no spin, and the other core electrons are frozen, so there are no multiplets, spin–orbit splittings, satellites or widths. The structures were relaxed beforehand in our DFT code's HSE06. The runs have the one k-point (¼, ¼, ¼). The electron leaves the cell, and the hole's periodic images are removed by this study's own solution of Komsa and Pasquarello's model, with the layers' calculated optical permittivities. That leaves a lone hole at its nearest interface, with the thick layer on each side going on for ever, and with any layer of under 8.5 Å between them as it is. No layer has free carriers. The PAW files are Al_GW, As_GW, Ga_d, H, In_d and O. VASP's warning from BRMIX comes once, as a charged cell's run starts from neutral atoms' densities, and is harmless there. Where mixing didn't settle, a run went on by direct minimisation, and any error from FEXCP is that first try's.", "known_errors": "Against measurements, this study's HSE06 values (r²SCAN's at metals) were off on average by 0.32 eV (28.4%) in 55 shifts of atoms at interfaces or defects (with the right sign in 50 of the 51 of 0.3 eV or more), 0.33 eV (12.1%) in 16 shifts between layers (with the right sign in 16 of the 16 of 0.3 eV or more) and 0.42 eV (42% of a typical shift of 1 eV) in 38 lines counted from another element's or from a metal's Fermi level. Our marks are 25% with nine right signs in ten for each of the first two groups, and 0.5 eV for the third. By those, the first misses. Without GeO₂'s values, whose miss led us to change Ge's PAW file, the first group was 0.29 eV (26.6%) off, and the first misses. 49 more measured values have no calculated one. A measured peak's assignment to a bonding is itself often inferred, and some were measured on another shell, as Ga's and Ge's 3d. Of the shifts in the first two groups, In's 2 were 0.20 eV (41%) off, too small. As a test of the frozen core, HSE06's shifts between gas molecules were set against all-electron ΔSCF in PySCF: In 3d was, in one shift, within 0.01 eV (1%). In r²SCAN, a cell of twice the area moved six shifts in three clean stacks by up to 0.04 eV (4% of a shift of 1 eV), and a 4 × 4 mesh of k-points by up to 0.01. A shift between two layers includes this model's interface dipole. Its error can only be judged from the band offsets, which have the functional's own error too. In our DFT code's HSE06 its barrier for holes from In₀.₅Ga₀.₅As into amorphous Al₂O₃, as a mean over its interfaces, is 1.04 eV (39%) over one laboratory's measurement.", "conventions": "A shift is positive where the binding energy is higher, and counts from a layer's mean line in the clean stack: In 3d from that of the In₀.₅Ga₀.₅As. A mean line is that of the layer's regular inner atoms, with their mean initial state and the mean screening of up to three of them. A shift's initial-state part is that of the core's Kohn–Sham level in the ground state, and its final-state part is the rest, which comes from how the hole is screened. Each binding energy is calculated as a difference from the same line in a gas. A shift uses no measured value. The valence edge of In₀.₅Ga₀.₅As is its bulk's, at the layer's middle in the clean stack, in each functional's own bands, and a crystal's includes spin–orbit coupling. Its distance from this cell's last filled level is our DFT code's, with r²SCAN's for PBEsol. A measurement from the Fermi level is higher by that level's height over the edge. An IAO charge is an atom's charge in our DFT code's intrinsic atomic orbitals, in HSE06, without the hole. Atoms keep their numbers in the clean stack. A depth counts from the plane that divides two layers, which an interface's own atoms can lie on either side of. Interface 1 is the upper (110) face of In₀.₅Ga₀.₅As under Al₂O₃. Interface 2 is the lower (110) face of In₀.₅Ga₀.₅As under Al₂O₃.", "mean_lines": [{"line": "In 3d", "layer": "In₀.₅Ga₀.₅As", "inner_atoms": 14, "of_which_a_hole_counts_in_the_mean": 1, "shift_eV": "the zero", "In 3d binding energy from the valence edge of In₀.₅Ga₀.₅As, less that of gaseous InCl₃ from the vacuum, eV": {"HSE06": -9.48, "r²SCAN": -9.27, "PBEsol": -9.02}, "standard_deviation_of_their_initial_state_shifts_in_PBEsol_eV": 0.06, "slope_of_the_layer's_initial_state_shifts_along_z_in_PBEsol_eV_per_nm": -0.1, "part of the line that is screening by the other layers, in the continuum model, eV": 0.03}], "atoms_with_a_hole": [{"atom": "In94", "place": "2.6 Å into the In₀.₅Ga₀.₅As from interface 1", "bonds_angstrom": {"As105": 2.652, "As79": 2.664, "As89": 2.678, "As87": 2.684}, "iao_charge": 0.26, "In 3d shift, eV": {"HSE06": 0.03, "r²SCAN": 0.02, "PBEsol": 0.01}, "parts_of_PBEsol's_shift_eV": {"initial_state": -0.02, "final_state": 0.03}}, {"atom": "In46", "place": "7.1 Å into the In₀.₅Ga₀.₅As from interface 2", "bonds_angstrom": {"As57": 2.61, "As39": 2.619, "As41": 2.62, "As31": 2.62}, "iao_charge": 0.24, "In 3d shift, eV": {"HSE06": 0.03, "r²SCAN": 0.03, "PBEsol": 0.03}, "parts_of_PBEsol's_shift_eV": {"initial_state": 0.03, "final_state": 0.0}}], "agreement_of_the_functionals_on_those_shifts": {"margin": 0.1, "all methods": {"on_each_atom's_sign": {"agree": 0, "disagree": 0, "too_close_to_tell": 2}, "on_each_pair's_order": {"agree": 0, "disagree": 0, "too_close_to_tell": 1}}, "r²SCAN against HSE06": {"on_each_atom's_sign": {"agree": 0, "disagree": 0, "too_close_to_tell": 2}, "on_each_pair's_order": {"agree": 0, "disagree": 0, "too_close_to_tell": 1}, "mean_difference": -0.005, "mean_absolute_difference_as_percent_of_the_mean_size": null, "mean_absolute_difference_in_changes_between_atoms_as_percent_of_their_mean_size": null}, "PBEsol against HSE06": {"on_each_atom's_sign": {"agree": 0, "disagree": 0, "too_close_to_tell": 2}, "on_each_pair's_order": {"agree": 0, "disagree": 0, "too_close_to_tell": 1}, "mean_difference": -0.01, "mean_absolute_difference_as_percent_of_the_mean_size": null, "mean_absolute_difference_in_changes_between_atoms_as_percent_of_their_mean_size": null}}, "PBEsol's initial-state shifts of all the In atoms, with no hole": [{"layer": "In₀.₅Ga₀.₅As", "bonded_to": "four As", "atoms": 24, "mean_eV": 0.01, "range_eV": [-0.2, 0.17]}], "median minutes for one hole on 32 CPUs, with each functional starting from the last one's orbitals": {"PBEsol": 5.1, "r²SCAN": 7.3, "HSE06": 41.6}, "run_times": ["single points of the ground state in VASP, in PBEsol, then r²SCAN, then HSE06 (262 atoms): 8,737 s on 32 vCPUs (AMD EPYC).", "single points with a core hole in VASP, in PBEsol, then r²SCAN, then HSE06, 2 runs (262 atoms): 3,123 to 3,359 s each on 32 vCPUs (AMD EPYC, Intel Xeon)."]}